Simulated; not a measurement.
{"material": "amorphous Si₀.₈Ti₀.₂O₂ on monolayer MoTe₂", "family": "amorphous insulators on monolayer channels", "design": {"channel": "MoTe2", "host": "Si", "guest": "Ti", "share": 0.2, "nitrogen": 0}, "what": "one periodic stack of amorphous Si₀.₈Ti₀.₂O₂ and monolayer MoTe₂, with two interfaces", "formula": "Mo12Ti10H8O104Si40Te24", "method": "A stack is periodic, with one perfect trigonal prismatic sheet of 12 formula units between the two faces of a film of the insulator. The film was melted and quenched alone by the learned potential PET-MAD, with every mass set to 25 u, and four hydrogens on each face, which extra anions balance (two H₂O in an oxide). Restraints kept it within 21 Å, the anions apart, and each hydrogen on an anion near its face. That potential, with D3's dispersion, laid the sheet on the film and set the stack's height. Then r²SCAN+rVV10 relaxed its atoms for up to about eight steps at Γ, and r²SCAN at one other k-point lined up the sheet and the film's middle by the potentials at their atoms. The insulator's edges are medians over 6 cells of the glass alone, which PET-MAD quenched and r²SCAN relaxed. They are from PBE0 with 1/ε∞ of exact exchange, in one snapshot of PET-MAD's zero-point and 300 K vibrations. The sheet is cut from the 2H crystal, as r²SCAN+rVV10 relaxes that. Its edges are the free sheet's in HSE06, each moved as spin–orbit coupling moves r²SCAN's. The code is our DFT code, but for the crystal, the spin–orbit shifts and the glass's ε∞, which are VASP's.", "check_against_measurements": {"summary": "This method failed its check, against 20 barriers for holes by photoemission on MoS₂ and WS₂ of one or more layers. A change of insulator was 1.31 eV off (root mean square), where 0.5 was allowed and predicting no change gives 1.28. The values were 1.0 eV off, and the worst, one each of TiO₂ and ZnO, 2.5 eV. Three changes of channel on silica were 0.95 eV off, against 0.57. Six conduction edges by internal photoemission were from 0.4 eV too low to 1.4 eV too high. These figures are from before hydrogen was tethered to the anions in the melt. The channel's gap, which the barrier for electrons subtracts, is unchecked, as are the density, the permittivity and the bonds.", "properties": {}}, "caveats": ["The barriers rest on the dipoles of the film's faces, which the potential and the assumed amount of hydrogen set, and the standard errors leave that out. The potential feels no long-range field, and nothing keeps a film unpolarised. So a stack's barriers are for the film's middle, between faces whose own can differ by 2 eV. An insulator that is grown on a sheet may meet it quite differently, and its screening of the sheet's gap isn't included.", "A stack has a gap if r²SCAN gives it over 0.3 eV at its one k-point. The others are averaged in, and the mean is unsound if they are the majority.", "By our own rule, a cell is partly crystallised if its cations' strongest Bragg peak is over half a perfect crystal's. Glassy ones have 0.15 to 0.4 of it, and some lie between.", "The hybrid's gaps of these glasses can miss those of real films by about 2 eV either way. Silica's is 9.9 eV against a measured 8.9 (Afanas'ev and Stesmans, 2000).", "The quick quench leaves defects in some films, such as molecules of water, or silicon with under four anions."], "against_photoemission": "This very pair wasn't compared. In the check's SiO₂ on multilayer MoTe₂, the insulator's conduction edge over the channel's valence edge is 0.28 eV below one group's measured value. This design may miss by another amount.", "this_stack": {"electron_barrier_ev": 0.913, "hole_barrier_ev": 5.472, "r2scan_gap_at_one_k_point_ev": 0.124}, "mean_of_all_stacks": {"electron_barrier_ev": 1.187, "hole_barrier_ev": 5.197, "percent_with_a_gap": 50.0}, "partly_crystallised": false, "strongest_bragg_peak_of_the_cations": 0.216, "closest_pair_across_without_hydrogen": {"atoms": "Te–O", "angstrom": 3.02}, "hydrogens_on_no_anion": 0, "oxygens_with_two_or_more_hydrogens": 0, "silicons_with_under_four_anions": 0, "quench_ps": 13.8, "structure_from_learned_potential": {"lattice_angstrom": [[12.271, 0.0, 0.0], [-6.135, 10.627, 0.0], [0.0, 0.0, 27.665]], "sites_fractional": [["Mo", 0.1641, 0.6634, 0.0581], ["Te", 0.8306, 0.3298, 0.9929], ["Te", 0.8327, 0.3311, 0.1214], ["Mo", 0.3295, 0.9963, 0.0569], ["Te", 0.9987, 0.6656, 0.9937], ["Te", 0.997, 0.6632, 0.1229], ["Mo", 0.1641, 0.1633, 0.0581], ["Te", 0.8305, 0.8302, 0.9937], ["Te", 0.8298, 0.8291, 0.1235], ["Mo", 0.3309, 0.4966, 0.0578], ["Te", 0.9943, 0.1612, 0.9946], ["Te", 0.9978, 0.164, 0.1231], ["Mo", 0.4969, 0.8301, 0.0576], ["Te", 0.1642, 0.4965, 0.9928], ["Te", 0.1648, 0.4968, 0.1227], ["Mo", 0.4972, 0.3297, 0.0577], ["Te", 0.1622, 0.9966, 0.9926], ["Te", 0.1653, 0.9975, 0.123], ["Mo", 0.6636, 0.6627, 0.0583], ["Te", 0.3306, 0.3291, 0.9928], ["Te", 0.3312, 0.3303, 0.1228], ["Mo", 0.8288, 0.9959, 0.0591], ["Te", 0.4976, 0.6627, 0.9928], ["Te", 0.4968, 0.6635, 0.1227], ["Mo", 0.6634, 0.1631, 0.0577], ["Te", 0.3297, 0.8291, 0.9923], ["Te", 0.3308, 0.8311, 0.1222], ["Mo", 0.8303, 0.4974, 0.0576], ["Te", 0.4973, 0.1631, 0.9923], ["Te", 0.4951, 0.1614, 0.1217], ["Mo", 0.9976, 0.8312, 0.0587], ["Te", 0.6631, 0.4963, 0.9928], ["Te", 0.6636, 0.4957, 0.1229], ["Mo", 0.9982, 0.3305, 0.0579], ["Te", 0.6642, 0.9966, 0.9929], ["Te", 0.6617, 0.9965, 0.1232], ["Si", 0.6832, 0.7517, 0.3434], ["Si", 0.8323, 0.413, 0.6735], ["O", 0.3372, 0.142, 0.898], ["O", 0.8074, 0.8546, 0.795], ["O", 0.9793, 0.8737, 0.3517], ["O", 0.6478, 0.8327, 0.5913], ["O", 0.6921, 0.3814, 0.3771], ["O", 0.463, 0.2266, 0.7225], ["O", 0.3065, 0.2208, 0.5719], ["O", 0.403, 0.7532, 0.4863], ["Si", 0.5493, 0.9106, 0.713], ["O", 0.9581, 0.1967, 0.6874], ["O", 0.2136, 0.8653, 0.7532], ["Ti", 0.8883, 0.4626, 0.3388], ["O", 0.8486, 0.8041, 0.436], ["O", 0.598, 0.3264, 0.867], ["Si", 0.5743, 0.3749, 0.7203], ["Si", 0.5492, 0.0862, 0.5348], ["Si", 0.4879, 0.0162, 0.4277], ["O", 0.0397, 0.5475, 0.3113], ["O", 0.7695, 0.8033, 0.2941], ["Si", 0.3091, 0.7792, 0.3783], ["O", 0.1045, 0.3299, 0.3344], ["O", 0.7025, 0.0936, 0.8313], ["O", 0.9184, 0.9716, 0.6549], ["Ti", 0.7116, 0.527, 0.4053], ["O", 0.8897, 0.3607, 0.7134], ["Si", 0.0468, 0.6712, 0.4234], ["O", 0.7898, 0.4545, 0.2853], ["Ti", 0.437, 0.1952, 0.8508], ["Si", 0.9232, 0.8581, 0.6821], ["O", 0.6087, 0.962, 0.6596], ["Si", 0.569, 0.2469, 0.3591], ["O", 0.5997, 0.6426, 0.7748], ["O", 0.9588, 0.7766, 0.6461], ["O", 0.6176, 0.2242, 0.3073], ["O", 0.9044, 0.2174, 0.7788], ["O", 0.6205, 0.7829, 0.4578], ["O", 0.5368, 0.5197, 0.8661], ["O", 0.5761, 0.0255, 0.748], ["O", 0.3235, 0.4558, 0.3688], ["O", 0.9554, 0.1587, 0.3929], ["Si", 0.0345, 0.1331, 0.8641], ["O", 0.3946, 0.8297, 0.7087], ["O", 0.0507, 0.3865, 0.427], ["O", 0.4515, 0.1205, 0.5585], ["O", 0.8412, 0.5277, 0.902], ["O", 0.3378, 0.5225, 0.7039], ["Si", 0.4211, 0.4919, 0.6672], ["O", 0.9587, 0.3453, 0.5219], ["Ti", 0.8239, 0.3226, 0.5583], ["O", 0.8144, 0.3315, 0.6236], ["O", 0.4111, 0.7385, 0.3954], ["Si", 0.2384, 0.2091, 0.785], ["O", 0.4457, 0.6181, 0.5543], ["Si", 0.6677, 0.9694, 0.6068], ["Si", 0.875, 0.769, 0.3164], ["Si", 0.9103, 0.8611, 0.8331], ["Si", 0.7021, 0.7764, 0.7529], ["Si", 0.8476, 0.2113, 0.8324], ["O", 0.5376, 0.6554, 0.351], ["Ti", 0.7261, 0.3821, 0.8226], ["O", 0.6862, 0.2116, 0.5264], ["O", 0.8222, 0.4702, 0.5477], ["O", 0.9322, 0.7129, 0.2786], ["O", 0.065, 0.8117, 0.4272], ["O", 0.3324, 0.1414, 0.2646], ["O", 0.0388, 0.8754, 0.8089], ["Si", 0.9463, 0.1107, 0.6408], ["Si", 0.7594, 0.8684, 0.4359], ["O", 0.8418, 0.3354, 0.8487], ["Si", 0.4505, 0.2448, 0.5767], ["O", 0.3186, 0.3832, 0.6319], ["O", 0.1696, 0.6814, 0.3982], ["O", 0.0636, 0.6837, 0.5875], ["O", 0.577, 0.953, 0.4272], ["O", 0.3111, 0.3347, 0.2913], ["O", 0.5155, 0.6241, 0.6416], ["Si", 0.2347, 0.2336, 0.6201], ["O", 0.9361, 0.559, 0.6642], ["O", 0.0569, 0.6883, 0.8639], ["Si", 0.98, 0.1042, 0.4426], ["Si", 0.403, 0.275, 0.2927], ["Si", 0.1308, 0.9331, 0.7628], ["O", 0.2966, 0.7682, 0.3201], ["Si", 0.5696, 0.6805, 0.589], ["O", 0.0398, 0.9214, 0.7192], ["O", 0.3382, 0.4844, 0.7953], ["O", 0.7327, 0.8731, 0.3779], ["O", 0.5096, 0.4483, 0.6945], ["Si", 0.0645, 0.3549, 0.484], ["O", 0.916, 0.5816, 0.3909], ["O", 0.4798, 0.24, 0.6337], ["O", 0.5863, 0.9991, 0.5672], ["O", 0.2336, 0.0791, 0.771], ["O", 0.868, 0.6863, 0.5285], ["Si", 0.5036, 0.8053, 0.4424], ["O", 0.0515, 0.0256, 0.4291], ["O", 0.6567, 0.6274, 0.5682], ["O", 0.8611, 0.7343, 0.8653], ["O", 0.1411, 0.1885, 0.906], ["O", 0.0349, 0.6155, 0.4764], ["Si", 0.2839, 0.8654, 0.7025], ["O", 0.5508, 0.4823, 0.3935], ["O", 0.5995, 0.4254, 0.7761], ["Si", 0.2535, 0.4294, 0.7468], ["O", 0.2623, 0.5229, 0.2841], ["O", 0.1792, 0.6709, 0.2242], ["O", 0.0844, 0.1847, 0.6131], ["O", 0.4731, 0.0746, 0.8256], ["O", 0.7597, 0.6678, 0.355], ["Si", 0.0042, 0.3023, 0.3775], ["O", 0.6992, 0.5216, 0.468], ["Ti", 0.9677, 0.628, 0.534], ["O", 0.9385, 0.1875, 0.8693], ["O", 0.2415, 0.2909, 0.7388], ["O", 0.5495, 0.1481, 0.4001], ["O", 0.6213, 0.8414, 0.735], ["Ti", 0.3606, 0.5898, 0.5], ["O", 0.6658, 0.2907, 0.2142], ["O", 0.0546, 0.2161, 0.4809], ["Ti", 0.1963, 0.6278, 0.2846], ["Ti", 0.6991, 0.5285, 0.5351], ["O", 0.7875, 0.7717, 0.7081], ["Si", 0.5998, 0.1057, 0.7967], ["Si", 0.9062, 0.6304, 0.8577], ["O", 0.111, 0.4038, 0.7428], ["O", 0.8199, 0.0802, 0.6074], ["O", 0.3694, 0.2871, 0.8151], ["Si", 0.6548, 0.3368, 0.2675], ["O", 0.4745, 0.0299, 0.4844], ["O", 0.9503, 0.9804, 0.8682], ["Si", 0.2504, 0.41, 0.3181], ["Si", 0.382, 0.1504, 0.6754], ["Si", 0.9897, 0.881, 0.4113], ["O", 0.4403, 0.2502, 0.347], ["O", 0.8927, 0.3237, 0.3556], ["Si", 0.4592, 0.5415, 0.3916], ["O", 0.1687, 0.7633, 0.6698], ["O", 0.8444, 0.5498, 0.8091], ["O", 0.6705, 0.2537, 0.7797], ["Ti", 0.4949, 0.4917, 0.8036], ["O", 0.1988, 0.4641, 0.5035], ["O", 0.2517, 0.1507, 0.6627], ["O", 0.5409, 0.3696, 0.2671], ["O", 0.5595, 0.3736, 0.5521], ["Si", 0.0329, 0.6975, 0.6435], ["O", 0.3475, 0.0053, 0.6784], ["O", 0.8395, 0.0026, 0.4619], ["Si", 0.9676, 0.2938, 0.7299], ["O", 0.7018, 0.4018, 0.6922], ["O", 0.4321, 0.5602, 0.4473], ["O", 0.3568, 0.9193, 0.4002], ["O", 0.1084, 0.1717, 0.813], ["H", 0.1212, 0.6988, 0.2151], ["H", 0.877, 0.626, 0.2684], ["H", 0.7287, 0.2667, 0.2094], ["H", 0.2853, 0.1367, 0.2361], ["H", 0.568, 0.4672, 0.8797], ["H", 0.868, 0.4655, 0.9016], ["H", 0.2128, 0.1732, 0.9018], ["H", 0.1108, 0.75, 0.8407]]}, "structure_after_r2scan": {"lattice_angstrom": [[12.271, 0.0, 0.0], [-6.135, 10.627, 0.0], [0.0, 0.0, 27.665]], "sites_fractional": [["Mo", 0.1692, 0.6586, 0.0597], ["Te", 0.8343, 0.3271, 0.9953], ["Te", 0.8364, 0.327, 0.1225], ["Mo", 0.3303, 0.9919, 0.0582], ["Te", 0.0017, 0.6626, 0.9963], ["Te", 0.0015, 0.6611, 0.1239], ["Mo", 0.1678, 0.1589, 0.0597], ["Te", 0.8329, 0.8271, 0.9956], ["Te", 0.8331, 0.8265, 0.1259], ["Mo", 0.3334, 0.4933, 0.0599], ["Te", 0.9973, 0.1575, 0.9966], ["Te", 0.0014, 0.1604, 0.1248], ["Mo", 0.5023, 0.8288, 0.0596], ["Te", 0.1687, 0.4932, 0.9936], ["Te", 0.169, 0.4931, 0.1252], ["Mo", 0.5021, 0.3277, 0.06], ["Te", 0.1643, 0.9929, 0.9934], ["Te", 0.169, 0.9949, 0.1252], ["Mo", 0.6676, 0.6589, 0.0606], ["Te", 0.3354, 0.3272, 0.995], ["Te", 0.3344, 0.3265, 0.1248], ["Mo", 0.8301, 0.992, 0.0612], ["Te", 0.5017, 0.6602, 0.9951], ["Te", 0.5002, 0.6606, 0.1248], ["Mo", 0.666, 0.1573, 0.0598], ["Te", 0.334, 0.8256, 0.9938], ["Te", 0.3349, 0.8286, 0.1236], ["Mo", 0.8318, 0.4942, 0.0599], ["Te", 0.501, 0.1601, 0.9943], ["Te", 0.4962, 0.156, 0.1233], ["Mo", 0.0015, 0.8306, 0.0607], ["Te", 0.6663, 0.4939, 0.9946], ["Te", 0.6667, 0.4929, 0.1259], ["Mo", 0.0043, 0.3289, 0.0596], ["Te", 0.6678, 0.9934, 0.9941], ["Te", 0.6651, 0.9933, 0.1261], ["Si", 0.6763, 0.745, 0.343], ["Si", 0.8328, 0.4107, 0.6735], ["O", 0.3378, 0.1386, 0.8953], ["O", 0.8092, 0.8575, 0.7953], ["O", 0.971, 0.8714, 0.3514], ["O", 0.6457, 0.8354, 0.59], ["O", 0.689, 0.3812, 0.3773], ["O", 0.4657, 0.2265, 0.722], ["O", 0.3081, 0.2224, 0.5718], ["O", 0.3953, 0.7562, 0.4825], ["Si", 0.5531, 0.9153, 0.7134], ["O", 0.9611, 0.1952, 0.6871], ["O", 0.2143, 0.8662, 0.7538], ["Ti", 0.8854, 0.465, 0.3366], ["O", 0.8426, 0.8028, 0.4362], ["O", 0.5994, 0.3274, 0.867], ["Si", 0.5759, 0.3754, 0.7203], ["Si", 0.5507, 0.0889, 0.5337], ["Si", 0.4845, 0.0158, 0.4267], ["O", 0.0377, 0.5475, 0.3101], ["O", 0.7606, 0.795, 0.2934], ["Si", 0.302, 0.7802, 0.377], ["O", 0.1018, 0.3332, 0.3347], ["O", 0.7059, 0.0964, 0.8299], ["O", 0.9211, 0.9703, 0.6537], ["Ti", 0.7128, 0.5262, 0.4061], ["O", 0.8922, 0.3589, 0.7123], ["Si", 0.0411, 0.6719, 0.4232], ["O", 0.7827, 0.4514, 0.2851], ["Ti", 0.4402, 0.1961, 0.8496], ["Si", 0.9251, 0.8583, 0.6828], ["O", 0.6092, 0.9634, 0.6592], ["Si", 0.5642, 0.248, 0.3596], ["O", 0.6001, 0.6448, 0.7741], ["O", 0.9592, 0.7738, 0.6475], ["O", 0.6104, 0.2211, 0.3084], ["O", 0.9092, 0.218, 0.7781], ["O", 0.6137, 0.7836, 0.4563], ["O", 0.5388, 0.5219, 0.8666], ["O", 0.584, 0.035, 0.7459], ["O", 0.3195, 0.4475, 0.3715], ["O", 0.9487, 0.1596, 0.3919], ["Si", 0.0389, 0.1353, 0.8644], ["O", 0.3979, 0.833, 0.71], ["O", 0.0433, 0.3871, 0.4261], ["O", 0.4504, 0.1235, 0.5544], ["O", 0.8334, 0.5203, 0.8971], ["O", 0.3448, 0.5254, 0.7032], ["Si", 0.4246, 0.4921, 0.6659], ["O", 0.9544, 0.3466, 0.521], ["Ti", 0.8214, 0.3249, 0.5581], ["O", 0.8107, 0.3278, 0.6233], ["O", 0.404, 0.7372, 0.3921], ["Si", 0.2412, 0.2117, 0.785], ["O", 0.4295, 0.6312, 0.5565], ["Si", 0.6694, 0.9726, 0.6068], ["Si", 0.8689, 0.7656, 0.3159], ["Si", 0.9121, 0.8634, 0.8336], ["Si", 0.7037, 0.7789, 0.7536], ["Si", 0.852, 0.2117, 0.8319], ["O", 0.5313, 0.6491, 0.352], ["Ti", 0.7349, 0.3861, 0.8262], ["O", 0.6854, 0.2169, 0.5246], ["O", 0.8228, 0.474, 0.5496], ["O", 0.9328, 0.7127, 0.2801], ["O", 0.0602, 0.8132, 0.4267], ["O", 0.3232, 0.1346, 0.2697], ["O", 0.0404, 0.8772, 0.8089], ["Si", 0.9484, 0.1095, 0.6405], ["Si", 0.7532, 0.867, 0.4348], ["O", 0.8492, 0.3373, 0.848], ["Si", 0.4512, 0.2452, 0.5766], ["O", 0.3182, 0.3846, 0.631], ["O", 0.1644, 0.6818, 0.3987], ["O", 0.0667, 0.6867, 0.5878], ["O", 0.5721, 0.9515, 0.4222], ["O", 0.3084, 0.3363, 0.292], ["O", 0.5212, 0.6212, 0.6384], ["Si", 0.2359, 0.2347, 0.6199], ["O", 0.9375, 0.5555, 0.6626], ["O", 0.0549, 0.6832, 0.8638], ["Si", 0.9731, 0.1045, 0.4412], ["Si", 0.3976, 0.2734, 0.2932], ["Si", 0.1327, 0.9355, 0.7632], ["O", 0.2873, 0.7729, 0.3192], ["Si", 0.5616, 0.684, 0.5859], ["O", 0.0431, 0.9244, 0.719], ["O", 0.3402, 0.4861, 0.7948], ["O", 0.7272, 0.8683, 0.3766], ["O", 0.5125, 0.4454, 0.6909], ["Si", 0.059, 0.3554, 0.4827], ["O", 0.9122, 0.5822, 0.3905], ["O", 0.4806, 0.2329, 0.6327], ["O", 0.5904, 0.0069, 0.5677], ["O", 0.2366, 0.0816, 0.7704], ["O", 0.8649, 0.6902, 0.534], ["Si", 0.497, 0.8043, 0.4387], ["O", 0.0442, 0.0256, 0.428], ["O", 0.6374, 0.6305, 0.5556], ["O", 0.8623, 0.7354, 0.8648], ["O", 0.1463, 0.1923, 0.9055], ["O", 0.0274, 0.618, 0.4767], ["Si", 0.2849, 0.8653, 0.7037], ["O", 0.551, 0.485, 0.399], ["O", 0.5966, 0.4279, 0.7751], ["Si", 0.2582, 0.4319, 0.746], ["O", 0.2667, 0.5304, 0.2885], ["O", 0.1817, 0.669, 0.2232], ["O", 0.0855, 0.1843, 0.6123], ["O", 0.4748, 0.0748, 0.823], ["O", 0.7549, 0.6637, 0.3552], ["Si", 0.998, 0.3035, 0.3762], ["O", 0.7098, 0.5193, 0.4695], ["Ti", 0.9656, 0.6314, 0.5358], ["O", 0.9418, 0.1881, 0.8686], ["O", 0.2464, 0.2933, 0.7381], ["O", 0.5427, 0.1502, 0.4015], ["O", 0.6254, 0.8465, 0.7352], ["Ti", 0.3527, 0.5956, 0.4997], ["O", 0.6623, 0.2811, 0.2153], ["O", 0.0483, 0.2164, 0.4796], ["Ti", 0.1947, 0.6302, 0.2833], ["Ti", 0.6976, 0.5324, 0.535], ["O", 0.7894, 0.7741, 0.7086], ["Si", 0.6046, 0.1116, 0.7957], ["Si", 0.9063, 0.6315, 0.8562], ["O", 0.1153, 0.4052, 0.7403], ["O", 0.822, 0.0799, 0.6074], ["O", 0.372, 0.2901, 0.8148], ["Si", 0.649, 0.3307, 0.2669], ["O", 0.4783, 0.0249, 0.484], ["O", 0.9541, 0.9828, 0.8683], ["Si", 0.2493, 0.4115, 0.3196], ["Si", 0.3831, 0.1495, 0.6755], ["Si", 0.9832, 0.8806, 0.4108], ["O", 0.4376, 0.2555, 0.3484], ["O", 0.8866, 0.3242, 0.3543], ["Si", 0.4548, 0.5376, 0.3937], ["O", 0.1699, 0.7604, 0.6711], ["O", 0.8432, 0.5531, 0.8071], ["O", 0.6743, 0.2607, 0.7807], ["Ti", 0.4973, 0.4934, 0.8044], ["O", 0.1926, 0.4654, 0.5022], ["O", 0.2545, 0.1529, 0.6624], ["O", 0.5341, 0.3628, 0.2665], ["O", 0.5611, 0.3771, 0.5541], ["Si", 0.0348, 0.6964, 0.6444], ["O", 0.3454, 0.0034, 0.6783], ["O", 0.8322, 0.0024, 0.4602], ["Si", 0.9715, 0.2937, 0.7293], ["O", 0.7038, 0.4018, 0.6922], ["O", 0.4271, 0.5646, 0.4485], ["O", 0.3512, 0.9192, 0.4006], ["O", 0.1109, 0.1735, 0.8124], ["H", 0.1228, 0.6752, 0.2013], ["H", 0.8802, 0.6369, 0.2617], ["H", 0.7431, 0.2975, 0.2029], ["H", 0.2923, 0.1231, 0.237], ["H", 0.5713, 0.4714, 0.8813], ["H", 0.8769, 0.4764, 0.9068], ["H", 0.2169, 0.1754, 0.9018], ["H", 0.1152, 0.7526, 0.8447]]}, "definitions": "The barrier for holes is the channel's valence edge less the insulator's, and that for electrons is the insulator's conduction edge less the channel's. By our own rule, the glass's valence edge passes over one filled level for every 20 anions, which in oxides usually puts it 0.2 to 0.7 eV under the highest, and with nitrogen can put it further. Its conduction edge passes over up to as many empty levels that are spread over fewer than ten atoms.", "run_times": ["r²SCAN and HSE06 on the channel in our DFT code, 2 runs (3 to 12 atoms): 17 to 235 s each on 16 vCPUs (AMD EPYC, Intel Xeon).", "melt, quench and vibrations of the glass with PET-MAD, 6 runs (120 atoms): 1,881 to 2,859 s each on 4 vCPUs (AMD EPYC).", "r²SCAN relaxation of the glass in our DFT code, 6 runs (120 atoms): 203 to 392 s each on 16 vCPUs (AMD EPYC).", "levels of the glass in our DFT code, once with HSE06 and twice with dielectric-dependent PBE0, 6 runs (120 atoms): 291 to 526 s each on 16 vCPUs (AMD EPYC, Intel Xeon).", "melt and quench of the film with PET-MAD, 16 runs (162 atoms): 2,437 to 8,293 s each on 4 vCPUs (AMD EPYC).", "relaxation of the sheet on the film with PET-MAD and D3, 16 runs (198 atoms): 532 to 1,060 s each on 4 vCPUs (AMD EPYC).", "r²SCAN+rVV10 relaxation of the stack in our DFT code, 16 runs (198 atoms): 106 to 205 s each on 16 vCPUs (AMD EPYC, Intel Xeon)."]}